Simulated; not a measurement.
{"series": "Capture at the (+1/0) level of Na_Zn in wurtzite ZnO, alone and with a neighbouring defect", "what_changes": "the neighbour", "about": "These values are gathered from the members' own records, and the series may have further members that aren't given here. A pair of members is compared in the methods that have both. The methods disagree on it if two put it in opposite orders, each by more than any stated margin, and it's otherwise too close to tell if one is within that margin. Signs are counted likewise. A percentage is null where the mean size is within the margin. Agreement between methods doesn't show that they're right.", "quantities": [{"quantity": "the level above the valence band, in eV", "methods_and_checks": ["DFT, in supercells of 120 to 224 sites, with the screened hybrid HSE06, r²SCAN with 1/ε∞ of exact exchange (DD-r²SCAN), the middle-range hybrid HISS and plain r²SCAN. Each has its own band edges and its own curves, along the line between the two charges' minima. A small v is a vacancy. HSE06's levels passed their lab check, missing 55 measured ones, mostly in Si, Ge and GaN, by 0.13 eV on average (10% of the gap), while HISS's and r²SCAN's failed it. HSE06's differences within a host missed by 0.14 eV, nearly their own mean size, its only three in oxides were about 0.4 eV too shallow, and no gate oxide or silicon nitride was checked."], "members": [{"member": "Na_Zn–v_O", "note": "0 is never the stable charge. It's outside the gap in r²SCAN.", "HSE06": 2.37, "DD-r²SCAN": 2.85, "HISS": 3.01, "r²SCAN": 1.42}, {"member": "Na_Zn–S_O", "note": "0 is never the stable charge. Its own record has further notes. In Na_Zn–S_O(+1), Na has left its site.", "HSE06": 1.24, "DD-r²SCAN": 1.49, "HISS": 1.69}], "agreement": {"margin": 0.03, "all methods": {"on_each_member's_sign": {"agree": 2, "disagree": 0}, "on_each_pair's_order": {"agree": 1, "disagree": 0}}, "DD-r²SCAN against HSE06": {"on_each_member's_sign": {"agree": 2, "disagree": 0}, "on_each_pair's_order": {"agree": 1, "disagree": 0}, "mean_difference": 0.365, "mean_absolute_difference_as_percent_of_the_mean_size": 20.2, "mean_absolute_difference_in_changes_between_members_as_percent_of_their_mean_size": 20.4}, "HISS against HSE06": {"on_each_member's_sign": {"agree": 2, "disagree": 0}, "on_each_pair's_order": {"agree": 1, "disagree": 0}, "mean_difference": 0.545, "mean_absolute_difference_as_percent_of_the_mean_size": 30.2, "mean_absolute_difference_in_changes_between_members_as_percent_of_their_mean_size": 16.8}}}, {"quantity": "the mean of the two charges' relaxation energies, in eV", "methods_and_checks": ["DFT, in supercells of 120 to 224 sites, with the screened hybrid HSE06, r²SCAN with 1/ε∞ of exact exchange (DD-r²SCAN), the middle-range hybrid HISS and plain r²SCAN. Each has its own band edges and its own curves, along the line between the two charges' minima. A small v is a vacancy. These missed their lab check: 20 in HSE06, mostly in GaN, were too large by 0.17 eV on average (53% of their mean), as an offset and not a factor, though changes within a host were good to 28%."], "members": [{"member": "Na_Zn–v_O", "note": "0 is never the stable charge. HSE06's, DD-r²SCAN's, HISS's and r²SCAN's rest on an extended curve.", "HSE06": 1.13, "DD-r²SCAN": 1.19, "HISS": 1.27, "r²SCAN": 0.96}, {"member": "Na_Zn–S_O", "note": "0 is never the stable charge. Its own record has further notes. In Na_Zn–S_O(+1), Na has left its site. HSE06's, DD-r²SCAN's and HISS's rest on an extended curve. In HSE06 the relaxation energy of Na_Zn–S_O(+1) is from a calculated point that the curves leave out, where the carrier has partly spread.", "HSE06": 2.24, "DD-r²SCAN": 2.41, "HISS": 2.83}], "agreement": {"margin": 0.03, "all methods": {"on_each_member's_sign": {"agree": 2, "disagree": 0}, "on_each_pair's_order": {"agree": 1, "disagree": 0}}, "DD-r²SCAN against HSE06": {"on_each_member's_sign": {"agree": 2, "disagree": 0}, "on_each_pair's_order": {"agree": 1, "disagree": 0}, "mean_difference": 0.115, "mean_absolute_difference_as_percent_of_the_mean_size": 6.8, "mean_absolute_difference_in_changes_between_members_as_percent_of_their_mean_size": 9.9}, "HISS against HSE06": {"on_each_member's_sign": {"agree": 2, "disagree": 0}, "on_each_pair's_order": {"agree": 1, "disagree": 0}, "mean_difference": 0.365, "mean_absolute_difference_as_percent_of_the_mean_size": 21.7, "mean_absolute_difference_in_changes_between_members_as_percent_of_their_mean_size": 40.5}}}, {"quantity": "the classical barrier to capturing an electron, in eV, where the level is in the gap and the curves give one under 2.5", "methods_and_checks": ["DFT, in supercells of 120 to 224 sites, with the screened hybrid HSE06, r²SCAN with 1/ε∞ of exact exchange (DD-r²SCAN), the middle-range hybrid HISS and plain r²SCAN. Each has its own band edges and its own curves, along the line between the two charges' minima. A small v is a vacancy. These missed their lab check: half of 16 in HSE06 were 0.12 to 2.3 eV where the measured activation energy is under 0.09, so a high one doesn't show that the real capture is slow."], "members": [{"member": "Na_Zn–v_O", "note": "0 is never the stable charge. HSE06's, DD-r²SCAN's and HISS's rest on an extended curve.", "DD-r²SCAN": 0.08}, {"member": "Na_Zn–S_O", "note": "0 is never the stable charge. Its own record has further notes. In Na_Zn–S_O(+1), Na has left its site. HSE06's is 0.3 to 0.4, by where the extension begins. DD-r²SCAN's rests on an extended curve."}]}, {"quantity": "the classical barrier to capturing a hole, in eV, where the level is in the gap and the curves give one under 2.5", "methods_and_checks": ["DFT, in supercells of 120 to 224 sites, with the screened hybrid HSE06, r²SCAN with 1/ε∞ of exact exchange (DD-r²SCAN), the middle-range hybrid HISS and plain r²SCAN. Each has its own band edges and its own curves, along the line between the two charges' minima. A small v is a vacancy. These missed their lab check: half of 16 in HSE06 were 0.12 to 2.3 eV where the measured activation energy is under 0.09, so a high one doesn't show that the real capture is slow."], "members": [{"member": "Na_Zn–v_O", "note": "0 is never the stable charge."}, {"member": "Na_Zn–S_O", "note": "0 is never the stable charge. Its own record has further notes. In Na_Zn–S_O(+1), Na has left its site. DD-r²SCAN's rests on an extended curve."}]}]}